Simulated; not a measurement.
{"formula": "TlPrP2Se6", "space_group": "P2_1/c", "property": "Bader charges", "method": {"name": "r²SCAN+rVV10, with Bader's analysis of the density", "program": "our DFT code", "known_error": "In our tests on ten compounds of lanthanides with 4f in the core, our DFT code's charge on the lanthanide was 0.03 to 0.08 e higher than VASP's, and no other element's differed by more."}, "notes": ["Sites are numbered by element in the order of the structure's list, and are given only where an element's atoms differ by 0.05 e or more.", "A Bader charge is not an oxidation state: in a salt it's usually smaller, and in an alloy it also counts how the atoms share the space.", "Our own script averages the atoms' charges, and gives any maximum of the density on a bond between two like atoms of a non-metal or metalloid to those atoms.", "The values leave out spin–orbit coupling.", "The remaining notes are on the crystal's structure and ground state.", "Pr is calculated as trivalent, with its 4f electrons held in the core, so their moment and levels are left out. Its PAW file is pslibrary's, regenerated with an added f projector that was set by agreement with VASP.", "The gap in r²SCAN+rVV10 is usually too narrow, but the 4f levels that are left out, above all Pr's and Tb's, can really lie inside a wide gap, and make the real one narrower still.", "The ground state's values with spin–orbit coupling are our DFT code's without it, plus the changes that VASP finds in r²SCAN, since our DFT code can't add it with our PAW files that hold 4f electrons in the core."], "caution": "The crystal's structure or ground state is in some doubt; see the notes after the results.", "structure": {"cell": {"a": 12.333, "b": 7.716, "c": 11.877, "beta": 109.76}, "sites": [["Tl", "4e", 0.1275, 0.0904, 0.3751], ["Pr", "4e", 0.3488, 0.6033, 0.594], ["P", "4e", 0.2059, 0.6193, 0.2667], ["P", "4e", 0.3216, 0.0976, 0.7545], ["Se", "4e", 0.1045, 0.5173, 0.3687], ["Se", "4e", 0.1249, 0.7124, 0.0834], ["Se", "4e", 0.2094, 0.2097, 0.1381], ["Se", "4e", 0.3268, 0.6835, 0.8669], ["Se", "4e", 0.4078, 0.1941, 0.9373], ["Se", "4e", 0.4479, 0.5259, 0.1851]], "relaxed_in": "r²SCAN+rVV10", "starting_structure": "a calculated one from the Materials Project"}, "values": {"mean_charges_e": {"Tl": 0.61, "Pr": 1.9, "P": 0.41, "Se": -0.56}, "charges_of_unlike_sites_e": {"Se1": -0.5, "Se2": -0.52, "Se3": -0.55, "Se4": -0.58, "Se5": -0.58, "Se6": -0.61}, "mean_basin_volumes_Å3": {"Tl": 30.3, "Pr": 20.8, "P": 14.6, "Se": 30.9}}, "ground_state": {"method": "r²SCAN+rVV10", "program": "our DFT code", "energy_above_hull_meV_per_atom": 0, "magnetic_order_without_4f_moments": "none"}, "notes_on_the_results": {"notes": ["The remaining notes are on the crystal's structure and ground state.", "Learned potentials relaxed some other structures of this formula and put them higher, and DFT didn't calculate them, so one may still be lower."]}, "run_times": {"this_property": ["Our DFT code, r²SCAN+rVV10 single point with Bader charges (40 atoms, 36 k-points): 55 s on 16 vCPUs (AMD EPYC)."]}}